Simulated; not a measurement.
{"formula": "Nb2CrSi2", "space_group": "P4/mbm", "property": "electric field gradients and quadrupole couplings", "method": {"name": "r²SCAN", "program": "dft", "known_error": "In our tests on 74 crystals, none a known magnet or with a U, 83 quadrupole couplings lay typically 10% from the measured ones, but small ones can be far off, and in four salts with nearly degenerate d orbitals Fe's Mössbauer splittings were mostly 1.6 to 3 times too large."}, "notes": ["The gradients are for atoms at rest. Vzz is the tensor's principal value of largest size. A coupling is the size of eQVzz/h, for the isotope's tabulated quadrupole moment Q (Stone, IAEA, INDC(NDS)-0833, 2021).", "The gradients are those of the magnetic state, whose order, uneven filling of the orbitals or slight distortion can give a site a gradient or an asymmetry that the structure's symmetry forbids. Where it makes a site's atoms differ, the largest is given. An NQR line leaves out the hyperfine field of that order, which would split it.", "The remaining notes are on the crystal's structure and ground state.", "r²SCAN puts the magnetic metals Cr, Fe and Co too low in energy beside many of their compounds, so one that has been made can seem unstable, most of all where that element is among its competing phases.", "r²SCAN can give a metal moments that are too large, or that the real one lacks, and can choose the wrong order."], "caution": "Some of these results are doubtful; see the notes after them.", "structure": {"cell": {"a": 6.498, "c": 3.575}, "sites": [["Nb", "4g", 0.1715, 0.6715, 0], ["Cr", "2b", 0, 0, 0.5], ["Si", "4h", 0.3705, 0.8705, 0.5]], "relaxed_in": "r²SCAN", "starting_structure": "a calculated one from the Alexandria database"}, "values": {"sites": {"Nb": {"Vzz_1e21_V_per_m2": 1.59, "asymmetry": 0.89, "Vzz_axis": "along c", "isotope": "93Nb", "quadrupole_coupling_size_MHz": 12.3, "highest_NQR_line_MHz": 1.91}, "Cr": {"Vzz_1e21_V_per_m2": -2.46, "asymmetry": 0.0, "isotope": "53Cr", "quadrupole_coupling_size_MHz": 8.93, "highest_NQR_line_MHz": 4.47}, "Si": {"Vzz_1e21_V_per_m2": 1.47, "asymmetry": 0.93}}}, "ground_state": {"method": "r²SCAN", "program": "dft", "energy_above_hull_meV_per_atom": 21, "magnetic_order": "ferromagnetic"}, "notes_on_the_results": {"notes": ["By Löwdin's projections, Nb's d orbitals hold 4.54 electrons, and dxy + dx²−y² − (dxz + dyz)/2 − dz² is −0.04, with z along the axis of Vzz. These counts move charge from anions to cations, so they compare only between sites with like neighbours, and to about 0.03 electron. A positive imbalance makes Vzz more positive, but uneven p orbitals, which aren't counted, often outweigh it.", "At Cr and Si, a coarser mesh of k-points may change the gradient by up to a quarter, or by 0.04 × 10²¹ V/m² where it is small.", "Where the asymmetry is near 1, Vzz's sign and axis say little."]}, "run_times": {"this_property": ["r²SCAN single point with electric field gradients, 2 runs (10 atoms, spin-polarised): 15 s (1,176 k-points) and 35 s (2,592 k-points) on 16 vCPUs (AMD EPYC).", "r²SCAN single point (10 atoms, 576 k-points, spin-polarised): 2.1 min on 4 vCPUs (Intel Xeon).", "Together these used 22 vCPU-minutes."]}}